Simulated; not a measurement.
{"subject": "InAs with C on 6.25% of the In sites (1.1×10²¹ cm⁻³)", "series": ["Dopants on 6.25% of the In sites of InAs (1.1×10²¹ cm⁻³)", "C on In in InAs"], "host": {"name": "InAs", "space_group": "F-43m", "conventional_vectors_ang": {"a": [6.082, 0.0, 0.0], "b": [0.0, 6.082, 0.0], "c": [0.0, 0.0, 6.082]}, "about": "Its lattice was relaxed beforehand in our DFT code, with r²SCAN+rVV10.", "conduction_edge_at": "Γ", "valence_edge_at": "Γ"}, "cell": {"about": "One neutral dopant in a periodic cell with the undoped lattice, so the dopants form an ordered array, all of them substitutional, with no pairs, clusters or compensating defects. It doesn't show whether so much can be dissolved, or how much of it would be active in a real sample. In particular, one neutral dopant can't form a negative DX centre by taking another's electron.", "formula": "In15As16C", "nearest_dopants_apart_ang": 10.5, "vectors_ang": [[-6.082, 6.082, 6.082], [6.082, -6.082, 6.082], [6.082, 6.082, -6.082]]}, "structure": {"method": "r²SCAN in VASP 6.6.1 (our patched build), on a k-mesh of 3×3×3, through Γ, with our own optimiser. PBEsol first relaxed 6 starts with no symmetry in a cell of 64 atoms: the dopant on its site, with its neighbours moved out or in, with a bond broken in either of two ways, and shaken. r²SCAN then relaxed the lowest few there, each with the symmetry that it nearly had, and the best once more with no symmetry and a bond stretched. The lowest, and up to three others that might be lower at this concentration, were then relaxed in this cell. A form with less symmetry is taken only if it's lower by about 0.03 eV. In r²SCAN, a dopant whose valence differs from the replaced atom's began with a moment, and unless one is given lost it, or was lower without it. A hybrid's own relaxation, which wasn't run, might trap a carrier that this leaves free.", "site": "In site, beside 4 As", "point_group": "-43m", "keeps_the_site's_symmetry": true, "dopant's_move_ang": 0.0, "bonds_ang": ["As 2.150", "As 2.150", "As 2.150", "As 2.150"], "the_replaced_atom's_bonds_ang": ["As 2.634", "As 2.634", "As 2.634", "As 2.634"], "atoms_near_the_dopant_ang": ["C 0.000 0.000 0.000", "As 1.241 -1.241 -1.241", "As -1.241 1.241 -1.241", "As -1.241 -1.241 1.241", "As 1.241 1.241 1.241", "In 0.038 -2.948 2.948", "In 0.038 2.948 -2.948", "In -2.948 0.038 2.948", "In 2.948 2.948 -0.038", "In 2.948 -0.038 2.948", "In -2.948 2.948 0.038", "In -0.038 2.948 2.948", "In -0.038 -2.948 -2.948", "In 2.948 0.038 -2.948", "In 2.948 -2.948 0.038", "In -2.948 -0.038 -2.948", "In -2.948 -2.948 -0.038"]}, "lattice_strain": {"method": "r²SCAN in VASP 6.6.1 (our patched build): the doped cell's stress, less the undoped cell's and corrected for the plane waves' cutoff and the forces left on its atoms, over the host's stiffness. This is the strain that would free the cell, to first order, averaged over the dopant's orientations. It includes the free carriers' own effect. The bands below are at the undoped lattice, and the gap's further change is the undoped host's under this strain, in r²SCAN.", "known_error": "Against measured lattices, for 17 dopants in Si, Ge, diamond, GaAs, GaSb and two oxides, the median error in the strain over the dopants' density was 0.25 Å³, or 9%, with every sign right, which passed our check. In those oxides, Nb's in SrTiO₃ was 1% too large, and Sn's in In₂O₃ 37% too small. It has no layered host.", "mean_linear_strain_percent": -1.192, "linear_strain_over_the_dopants'_density_ang3": -10.73, "gap's_further_change_eV": 0.196}, "bands": {"method": "Each method is a self-consistent run in VASP 6.6.1 (our patched build) on the structure above, with a Gaussian smearing of 0.08 eV and no spin–orbit coupling. Our own script unfolds its orbitals by projecting them on the host's Bloch states. A doped cell's band edge is where most of the weight of the host's edge state has gone, so the dopant's own states may lie in the gap beyond it. Where the dopant splits degenerate states, an edge or valley is the mean of those that fold onto one k-point of the cell. Changes are from the same cell with no dopant, and an edge's own shift is against the mean potential at the cores of the host's atoms beyond the dopant's neighbours. A share on an atom is that of the weight within all the atoms' spheres. Carriers count as free where over half of their orbital (or 35%, if that gives a whole number of them) lies on the host's few states nearest the edge, or nearly all on its nearest dozen, and the edge itself holds some. Two filled orbitals that share one such state evenly count as one. The plane waves reach 430 eV, with the PAW files As_GW, C_GW and In_d_GW.", "known_error": "Which of a dopant's carriers are bound, and its own levels, weren't checked against measurements, and one dopant in a cell can't be a mixture of charge states. Mo on 6.25% of In₂O₃'s In sites has no free electrons here in HSE06, though measured Mo-doped films have 2 to 5×10²⁰ cm⁻³. In our tests on F in ZnO and Al in Si, a cutoff of 620 eV with finer grids moved the meta-GGAs' change of gap, Fermi level and mass by at most 1%. For Al in 54 atoms of Si, a finer k-mesh moved HSE06's by 3%, 1% and under 1%. The array's shape matters. For 147 dopants in two shapes of cell, scaled to one concentration, r²SCAN's change of gap differed by a median of 0.012 eV (28% of it), and for one in ten by over 0.04 eV, or more than its own size. ", "HSE06, a screened hybrid": {"k_mesh": "2×2×2, shifted off Γ", "spin": "It was run without spin.", "outcome": "The dopant mixes so strongly with the host's conduction band that its electrons are neither clearly free nor clearly bound, so they are given no number, Fermi level or mass.", "undoped_gap_eV": 0.382, "conduction_edge": {"note": "It isn't well defined, since the dopant spreads its weight over levels that lie well apart.", "split_between": [{"shift_eV": -0.669, "weight_percent": 72}, {"shift_eV": 1.565, "weight_percent": 24}]}, "valence_edge": {"shift_eV": -0.047, "weight_kept_percent": 88, "on_the_dopant_percent": 0.9}}, "r²SCAN, a meta-GGA": {"k_mesh": "6×6×6, shifted off Γ", "spin": "It was run without spin.", "outcome": "The dopant mixes so strongly with the host's conduction band that its electrons are neither clearly free nor clearly bound, so they are given no number, Fermi level or mass.", "conduction_edge": {"note": "It isn't well defined, since the dopant spreads its weight over levels that lie well apart.", "split_between": [{"shift_eV": -0.638, "weight_percent": 71}, {"shift_eV": 1.461, "weight_percent": 25}]}, "valence_edge": {"shift_eV": -0.058, "weight_kept_percent": 88, "on_the_dopant_percent": 0.8}}, "TASK, a meta-GGA made for band gaps": {"k_mesh": "6×6×6, shifted off Γ", "spin": "It was run without spin.", "outcome": "The dopant mixes so strongly with the host's conduction band that its electrons are neither clearly free nor clearly bound, so they are given no number, Fermi level or mass.", "conduction_edge": {"note": "It isn't well defined, since the dopant spreads its weight over levels that lie well apart.", "split_between": [{"shift_eV": -0.803, "weight_percent": 66}, {"shift_eV": 1.393, "weight_percent": 30}]}, "valence_edge": {"shift_eV": -0.05, "weight_kept_percent": 89, "on_the_dopant_percent": 0.8}}, "LAK, a meta-GGA made for gaps and bonding": {"k_mesh": "6×6×6, shifted off Γ", "spin": "It was run without spin.", "outcome": "The dopant mixes so strongly with the host's conduction band that its electrons are neither clearly free nor clearly bound, so they are given no number, Fermi level or mass.", "conduction_edge": {"note": "It isn't well defined, since the dopant spreads its weight over levels that lie well apart.", "split_between": [{"shift_eV": -0.708, "weight_percent": 66}, {"shift_eV": 1.269, "weight_percent": 30}]}, "valence_edge": {"shift_eV": -0.046, "weight_kept_percent": 88, "on_the_dopant_percent": 0.8}}}, "run_times": ["PBEsol relaxation of a doped cell in VASP, 6 runs (64 atoms): 165 to 714 s each on 16 vCPUs (AMD EPYC, Intel Xeon).", "r²SCAN relaxation of a doped cell in VASP, 3 runs (64 atoms): 1,460 to 4,937 s each on 32 vCPUs (AMD EPYC).", "r²SCAN relaxation of a doped cell in VASP (32 atoms): 612 s on 16 vCPUs (AMD EPYC).", "r²SCAN bands of the doped cell in VASP (32 atoms): 519 s on 32 vCPUs (AMD EPYC).", "r²SCAN stress of the doped cell in VASP (32 atoms): 1,150 s on 16 vCPUs (Intel Xeon).", "r²SCAN stress of the undoped cell in VASP (32 atoms): 1,135 s on 16 vCPUs (AMD EPYC).", "r²SCAN bands of the undoped cell in VASP (32 atoms): 564 s on 32 vCPUs (AMD EPYC).", "TASK bands of the doped cell in VASP (32 atoms): 481 s on 32 vCPUs (AMD EPYC).", "TASK bands of the undoped cell in VASP (32 atoms): 693 s on 32 vCPUs (AMD EPYC).", "LAK bands of the doped cell in VASP (32 atoms): 508 s on 32 vCPUs (AMD EPYC).", "LAK bands of the undoped cell in VASP (32 atoms): 555 s on 32 vCPUs (AMD EPYC).", "HSE06 bands of the doped cell in VASP (32 atoms): 2,870 s on 32 vCPUs (AMD EPYC).", "HSE06 bands of the undoped cell in VASP (32 atoms): 1,901 s on 32 vCPUs (AMD EPYC)."]}